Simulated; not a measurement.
{"step": "CH3N* → CH2N* + H*", "face": "C54-TiSi₂(111)", "about": "Part of a network of reactions for the thermal atomic layer deposition of TiSi2 on itself. The slab was cut from the crystal at rev-vdW-DF2's lattice (a = 4.805, b = 8.267, c = 8.541 Å), and is 6.9 Å thick, with its lowest 42% of atoms held and Si outermost. In rev-vdW-DF2 it had the lowest surface energy of 26 endings of 9 low-index faces that aren't polar, each in its smallest cell, at chemical potentials midway between those of the film's equilibria with its two neighbouring solids. In rev-vdW-DF2's tests of this slab with Cl, CO and an adatom, a finer k-mesh than the energies' moved an energy of adsorption by up to 0.01 eV (1.1%), a wider cell (where the site was the same) by 0.006 eV (0.5%), and more held layers by 0.04 eV (3.5%), where the percentages are of those energies' mean size. The film is taken to be this form of the crystal, though it may grow in another, or be amorphous.", "method": "Plane-wave PAW DFT in our DFT code. rev-vdW-DF2 made the structures and vibrations, from starts that learned potentials proposed, and r²SCAN+rVV10, optB88-vdW and RPBE are single points on those structures. optB88-vdW is close kin to rev-vdW-DF2, so their agreement shows little, and RPBE has no dispersion, so it binds large fragments too weakly. A star marks what is adsorbed. Each fragment is alone in its cell on a clean face, where a film that grows is crowded and rough. Energies are electronic, with no zero-point energy unless they say so. The slab is Ti24Si48, with its lowest 30 atoms held, in a cell of 1.36 nm² by 22.5 Å, with a dipole correction. Its k-mesh is 2×2 shifted for structures and 3×3 for energies, which are extrapolated from a Gaussian smearing of 0.2 eV. Each energy had a search for lower electronic states. rev-vdW-DF2's also tested for a magnet, and the other methods have spin only where it found one. Wavenumbers are with the slab held still, so by the reduced mass the stretch of a bond to one of its atoms is too low, by up to about half where that atom is much the lighter. Reactants and products are each at their lowest found, and apart, from runs that aren't among those timed here. Atoms count as bonded within 1.22 times the sum of their covalent radii plus 0.1 Å, and hollows of different stacking aren't told apart.", "search": "The learned potential PET-MAD began 18 scans and 40 guesses with the bonds half made, and refined the lowest, which it also tried at 24 other places. Another learned potential climbed from 32 copies of the lowest tops. DFT tried 2 of the lowest paths, and a lower one may exist. Moves between sites and conformers are taken to be faster than the step. One calculator jumped between all these structures, which is the likely cause of any warning on its trajectory's energy.", "known_errors": ["Against 15 barriers of small molecules on Ru, Rh, Ir and NiAl, derived from measurements (three are those of functionals that match molecular beams, one of them RPBE), the mean absolute error was 0.41 eV (46% of the mean size) in rev-vdW-DF2, 0.50 (55%) in r²SCAN+rVV10, 0.35 (39%) in optB88-vdW and 0.16 (18%) in RPBE. On average rev-vdW-DF2 put the 7 from the gas 0.56 eV (77%) too low, the 5 splittings on the surface 0.29 eV (31%) too low and the 3 recombinations 0.28 eV (22%) too high. In rev-vdW-DF2, 29 differences between them of over 0.2 eV (0.87 on average) were 58% off, and 86% had the right sign. So rev-vdW-DF2 missed our pass mark (0.2 eV and 25%, with differences under 50% off and 85% right in sign). RPBE met it. Trends between faces are barely tested. No measured case had a halogen, a precursor or a large ligand, or was on Mo or a silicide.", "A random 162 steps were searched again on PET-MAD alone, about three times as hard and from another seed. In rev-vdW-DF2 its top was over 0.1 eV lower (about 14% of a typical barrier) in 24, and that much higher in 11. Only 10 of the lower ones were converged saddles that lead to the products, and those were at most 0.5 eV lower.", "As a test of the program alone, VASP made r²SCAN+rVV10 single points on the same structures for 1099 steps of smaller fragments without spin. Its barriers differed from our DFT code's by a mean 0.004 eV (0.6% of their mean size), and by at most 0.03."], "outcome": "The top is a saddle that was converged on DFT's forces, with a negative curvature along its mode. DFT relaxations from its two sides gave the structures before and after it. Those could stop at 0.05 eV/Å, so either may be a shelf and no true minimum.", "top_above_the_reactants_eV": {"rev-vdW-DF2": 1.1, "r²SCAN+rVV10": 1.17, "optB88-vdW": 1.18, "RPBE": 1.26, "range": "0.16 eV, 14% of their mean size (0.08 eV without RPBE)"}, "reaction_energy_eV": {"rev-vdW-DF2": 0.61, "r²SCAN+rVV10": 0.68, "optB88-vdW": 0.66, "RPBE": 0.77, "range": "0.16 eV, 24% of their mean size (0.07 eV without RPBE)", "signs": "agree"}, "rates": {"about": "By transition-state theory, at kT/h over the highest in free energy of the top and the two sides, with no tunnelling, diffusion or count of equivalent paths. Where two fragments meet, a constant is per site, and is to be multiplied by both coverages. The adsorbate's atoms vibrate harmonically on a rigid slab, with imaginary modes and those under 50 cm⁻¹ raised to that, which understates the entropy of what is loosely bound.", "°C": [200, 300, 400], "forward": {"rev-vdW-DF2_zero_point_change_to_the_top_eV": -0.15, "rev-vdW-DF2_prefactor_over_the_top_at_300_°C_per_s": "2.2e+12", "log10_rate_constant_per_s": {"rev-vdW-DF2": [2.2, 4.0, 5.3], "r²SCAN+rVV10": [1.5, 3.4, 4.8], "optB88-vdW": [1.3, 3.3, 4.7], "RPBE": [0.5, 2.6, 4.1], "range": [1.7, 1.4, 1.2], "range_without_RPBE": [0.9, 0.7, 0.6]}}, "backward": {"rev-vdW-DF2_zero_point_change_to_the_top_eV": -0.02, "rev-vdW-DF2_prefactor_over_the_top_at_300_°C_per_s": "6.6e+12", "log10_rate_constant_per_s": {"rev-vdW-DF2": [7.7, 8.7, 9.3], "r²SCAN+rVV10": [7.8, 8.7, 9.3], "optB88-vdW": [7.4, 8.4, 9.1], "RPBE": [7.8, 8.7, 9.4], "range": [0.4, 0.3, 0.3], "range_without_RPBE": [0.4, 0.3, 0.2]}}}, "in_rev-vdW-DF2": {"apart": {"CH3N*": "N to 2 Si and 1 Ti", "CH2N*": "C to 1 Ti; N to 2 Si and 1 Ti", "H*": "H to 1 Si and 1 Ti"}, "along_the_path": {"before": {"eV_against_the_top_on_the_structures_mesh": -1.11, "parting_C1–H3_Å": 1.1, "bonded": "N to 2 Si and 1 Ti"}, "top": {"eV_against_the_top_on_the_structures_mesh": 0.0, "parting_C1–H3_Å": 1.67, "bonded": "C to 1 Ti; H to 1 Si and 1 Ti; N to 2 Si and 1 Ti"}, "after": {"eV_against_the_top_on_the_structures_mesh": -0.24, "parting_C1–H3_Å": 2.35, "bonded": "C to 1 Ti; H to 1 Si and 1 Ti; N to 2 Si and 1 Ti"}}, "at_the_top": {"bonds_to_the_slab_Å": {"C1–Ti(s)": [2.36], "H3–Ti(s)": [1.82], "H3–Si(s)": [1.88], "N5–Si(s)": [1.79, 1.86], "N5–Ti(s)": [2.19]}, "own_bonds_Å": {"C1–H2": 1.1, "C1–H4": 1.09, "C1–N5": 1.39}, "bader_charge_e": -1.68, "bader_charges_e": {"C1": 0.28, "H2": 0.05, "H3": -0.24, "H4": 0.06, "N5": -1.82}, "work_function_eV": {"clean": 4.68, "with_it": 4.33}, "d_band_centre_of_the_bonded_atoms_when_clean_eV": 1.13, "largest_move_of_a_slab_atom_Å": 0.38, "wavenumbers_cm-1": "891i 226 284 397 459 529 618 843 1039 1140 1187 1432 1527 2978 3079", "structure_Å": "C1 0.00 0.00 1.44; H2 0.85 -0.11 2.13; H3 0.79 -1.20 0.58; H4 -0.97 -0.26 1.87; N5 0.03 1.14 0.65; Ti(s) 0.04 -0.43 -0.89; Si(s) 1.95 -1.98 -0.68; Si(s) -1.14 1.85 -0.61; Si(s) 1.60 1.77 0.04"}}, "run_times": ["a search for a fragment's poses with the learned potential PET-MAD (77 atoms): 136 s on 16 vCPUs (AMD EPYC).", "a search for a step's saddles with the learned potential PET-MAD (77 atoms): 986 s on 16 vCPUs (AMD EPYC).", "rev-vdW-DF2 search for a saddle and its ends in our DFT code, with the learned potential PET-MAD choosing the steps (77 atoms): 480 s on 16 vCPUs (AMD EPYC).", "rev-vdW-DF2 relaxation of a slab in our DFT code (72 atoms): 25 s on 16 vCPUs (AMD EPYC).", "rev-vdW-DF2 single point on a slab in our DFT code, with a search for lower electronic states, 3 runs (72 to 77 atoms): 15 to 228 s each on 16 vCPUs (AMD EPYC).", "r²SCAN+rVV10 single point on a slab in our DFT code, with a search for lower electronic states, 2 runs (72 to 77 atoms): 68 to 188 s each on 16 vCPUs (AMD EPYC, Intel Xeon).", "optB88-vdW single point on a slab in our DFT code, with a search for lower electronic states, 2 runs (72 to 77 atoms): 23 to 53 s each on 16 vCPUs (AMD EPYC).", "RPBE single point on a slab in our DFT code, with a search for lower electronic states, 2 runs (72 to 77 atoms): 31 to 35 s each on 16 vCPUs (AMD EPYC).", "searches for saddles and their ends with a learned potential, and not DFT (77 atoms): 19 s on one shared H100.", "rev-vdW-DF2 force constants of an adsorbate by finite differences in our DFT code (77 atoms): 344 s on 16 vCPUs (AMD EPYC)."]}